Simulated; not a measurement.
{"formula": "WAlGe", "space_group": "I4mm", "property": "Bader charges", "method": {"name": "r²SCAN, with Bader's analysis of the density", "program": "our DFT code", "known_error": "In our tests on over 100 crystals, our DFT code's and VASP's mean charges of an element differed by 0.01 e in the median, and by about 0.3 e at most, in perchlorates, where our DFT code's match a calculation with all the electrons."}, "notes": ["A Bader charge is not an oxidation state: in a salt it's usually smaller, and in an alloy it also counts how the atoms share the space.", "Our own script averages the atoms' charges, and gives any maximum of the density on a bond between two like atoms of a non-metal or metalloid to those atoms.", "Electrons between the atoms, as in an electride, count as an atom's unless the density has a maximum there.", "The values leave out spin–orbit coupling."], "caution": "The crystal's structure or ground state is in some doubt; see the notes after the results.", "structure": {"cell": {"a": 3.267, "c": 8.423}, "sites": [["W", "2a", 0, 0, 0], ["Al", "2a", 0, 0, 0.3271], ["Ge", "2a", 0, 0, 0.657]], "relaxed_in": "r²SCAN", "starting_structure": "a calculated one from the Alexandria database"}, "values": {"mean_charges_e": {"W": -0.99, "Al": 1.7, "Ge": -0.71}, "mean_basin_volumes_Å3": {"W": 21.4, "Al": 6.8, "Ge": 16.8}}, "ground_state": {"method": "r²SCAN", "program": "our DFT code", "energy_above_hull_meV_per_atom": 84, "magnetic_order": "none"}, "notes_on_the_results": {"notes": ["The remaining notes are on the crystal's structure and ground state.", "Another structure of this formula, one built by analogy with a form of MoAlGe, in space group P3_212, lies 64 meV per atom below the crystal."]}, "run_times": {"this_property": ["Our DFT code, r²SCAN single point with Bader charges (3 atoms, 4,608 k-points): 44 s on 4 vCPUs (Intel Xeon)."]}}